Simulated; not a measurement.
{"material": "Ba on CdS(000-1)", "family": "semiconductors under one contact", "design": {"semiconductor": "CdS", "face": "(000-1)", "contact": "Ba"}, "name": "Ba on CdS(000-1)", "semiconductor": "CdS", "semiconductor_face": "(000-1)", "contact": "Ba", "contact_structure": "bcc", "contact_space_group": "Im-3m", "spin": "none, so any magnetic order is left out", "terminating_element": null, "segregated_element": null, "method": "Periodic cells of alternating semiconductor and contact, each with two interfaces and its own orientation of the contact, which takes the strain. The learned potential PET-MAD chose each cell's endings and arrangement. Our DFT code then relaxed all but the semiconductor's middle in r²SCAN (PAW, 480 eV). A barrier joins r²SCAN's Fermi level to the bulk's HSE06 band edges through the electrostatic potential in that middle, with spin–orbit coupling in the valence edge. It is the named face's, and the interface energy is the mean of that face's and the opposite one's. The interface energy is against the bulk semiconductor and the strained contact, whose strain energy is the learned potential's, at the chemical potentials given, which are in the middle of any range that is left free, and against the pure element for any added atoms. That with no reservoir has each cell at the potentials that favour it least, of those that the two crystals allow. A relaxation has settled once its forces are under 0.12 eV/Å and the next step promises under 0.03 eV, or once they are under 0.35 eV/Å and two steps have gained under 0.03 eV.", "check_against_measurements": {"summary": "The calculated electron barriers were compared with 84 published values, for cleanly laid metals and a few silicides on 16 semiconductors, and their difference between two semiconductors under one contact was 0.42 eV off (root mean square), or 0.38 eV without two partly finished cases. Diamond, SiC, GaN and ZnO were then set aside, as their barriers had been 0.6 to 1.2 eV off in separate checks of changing the contact, and on the other eleven it was 0.30 eV off, against 0.58 eV for predicting none, with barriers that were 0.16 eV too low on average, and nearly 0.4 eV on ZnS, ZnTe and CdTe. The difference between two contacts on one III–V crystal was worse than predicting none, and so was that between two nitrides or other such compounds on Si or Ge. On Ge, counting a later comparison, six of the seven contacts that were calculated under 0.35 eV measure 0.49 to 0.60. The ordered alloys, InAs, GaSb, AlSb, AlP, BP, BAs, BeTe, CdSe, the polar faces of CdS, compound contacts on any of these but Si and Ge, hole barriers, interface energies and the effect of changing the face are unchecked.", "properties": {"electron barrier": {"bar": "missed, with an error in a change of 0.42 eV, against a bar of 0.40 and 1.50 for predicting no change, once two partly finished cases are counted", "least_change_taken_as_resolved": "0.45 eV"}}, "failed": {"a barrier's change between two contacts on one III–V crystal": "an error in a change of 0.22 eV, against a bar of 0.40 and 0.17 for predicting no change", "a barrier's change between two nitrides or other such compounds on Si or Ge": "an error in a change of 0.36 eV, against a bar of 0.40 and 0.26 for predicting no change"}}, "notes": ["on this polar face the barrier is rough, as the potential's slope in the semiconductor's middle is followed in a straight line to the face", "every interface is clean and at 0 K; the search lets the outer 3 to 4 Å of each crystal mix, which for a reactive metal can take up most or all of the contact, as that may be only 11 Å thick", "the search is short and can miss the lowest arrangement, and the barriers have no image lowering or band bending", "the k-mesh is shifted to leave out the zone's centre, so states at a band's very edge aren't sampled; a negative barrier means that the Fermi level lies in the band, and its size is rough", "VASP supplied the band edges' small steps from the k-mesh to the true extrema, and the spin–orbit shift", "the search could add or remove outer atoms, so the element that meets the contact needn't be the one that usually ends this face"], "caution": "Some of these results are doubtful; see the notes after them.", "electron_barrier_eV": -0.24, "hole_barrier_eV": 2.41, "hse06_band_gap_eV": 2.16, "interface_energy_J_per_m2": -4.83, "interface_energy_with_no_reservoir_J_per_m2": -4.07, "values_are": "means over the cells", "cells_without_a_result": 0, "barrier_standard_error_eV": 0.08, "barrier_standard_error_is": "from the 0.14 eV by which such a contact's cells usually scatter", "chemical_potentials_against_the_elements_eV": {"Cd": -0.81, "S": -0.81, "Ba": 0.0}, "cells": [{"contact_face": "(211)", "contact_strains_percent": [0.8, -5.0], "area_angstrom2": 60.2, "formula": "Ba14Cd28S36", "electron_barrier_eV": -0.18, "hole_barrier_eV": 2.35, "interface_energy_J_per_m2": -4.84, "rough_electron_barrier_at_the_opposite_face_eV": -0.39, "depth_of_the_deepest_atom_whose_bonding_differs_from_the_bulks_angstrom": 6.8, "k_mesh": [4, 4, 1], "largest_force_eV_per_angstrom": 0.086, "relaxation_settled": true, "thickest_mixed_layer_angstrom": 5.9, "contact_atoms": 14, "contact_atoms_over_3.6_angstrom_from_the_semiconductors": 0, "structure_from_the_learned_potential": {"lattice_angstrom": [[8.341, 0.0, 0.0], [4.17, 7.223, 0.0], [3.535, -1.069, 36.987]], "species": ["S", "S", "Ba", "Ba", "S", "S", "S", "S", "Ba", "Ba", "S", "Cd", "Cd", "S", "S", "S", "Cd", "Cd", "Cd", "Cd", "Cd", "Cd", "S", "S", "S", "S", "Cd", "Cd", "Cd", "Cd", "S", "S", "S", "S", "Cd", "Cd", "Cd", "Cd", "S", "S", "S", "S", "Cd", "Cd", "Cd", "Cd", "S", "S", "S", "S", "Cd", "Cd", "Cd", "Cd", "S", "S", "S", "S", "Ba", "Cd", "Cd", "Cd", "S", "Cd", "S", "Ba", "Ba", "Ba", "S", "S", "S", "S", "Ba", "Ba", "Ba", "Ba", "Ba", "Ba"], "cartesian_positions_angstrom": [[9.85, 3.384, -15.984], [7.831, 7.038, -15.819], [9.917, 5.794, -13.342], [3.672, 2.204, -13.314], [4.709, 5.22, -13.495], [6.707, 1.552, -13.345], [9.551, 3.172, -11.748], [7.701, 6.929, -11.449], [6.696, 3.993, -11.067], [0.441, 0.301, -11.059], [3.928, 4.735, -9.888], [10.136, 3.492, -9.214], [8.235, 7.201, -8.911], [6.193, 1.21, -8.211], [1.847, 1.102, -8.137], [8.103, 4.719, -8.138], [4.072, 6.422, -7.757], [5.5, 3.797, -7.738], [6.256, 1.204, -5.5], [8.341, 4.816, -5.5], [2.085, 1.204, -5.5], [4.17, 4.816, -5.5], [0.0, 0.0, -4.666], [10.426, 3.612, -4.666], [8.341, 7.223, -4.666], [6.256, 3.612, -4.666], [0.0, 0.0, -2.112], [10.426, 3.612, -2.112], [8.341, 7.223, -2.112], [6.256, 3.612, -2.112], [6.256, 1.204, -1.277], [8.341, 4.816, -1.277], [2.085, 1.204, -1.277], [4.17, 4.816, -1.277], [6.256, 1.204, 1.277], [8.341, 4.816, 1.277], [2.085, 1.204, 1.277], [4.17, 4.816, 1.277], [0.0, 0.0, 2.112], [10.426, 3.612, 2.112], [8.341, 7.223, 2.112], [6.256, 3.612, 2.112], [0.0, 0.0, 4.666], [10.426, 3.612, 4.666], [8.341, 7.223, 4.666], [6.256, 3.612, 4.666], [6.256, 1.204, 5.5], [8.341, 4.816, 5.5], [2.085, 1.204, 5.5], [4.17, 4.816, 5.5], [4.201, 4.783, 8.006], [8.305, 4.779, 7.999], [2.062, 1.164, 8.018], [6.165, 1.283, 8.034], [2.115, 3.557, 8.934], [12.444, 7.228, 8.965], [6.26, 3.65, 8.994], [8.311, 7.205, 8.949], [10.204, 5.881, 10.878], [3.298, 2.664, 11.577], [5.318, 7.231, 11.369], [5.62, 4.424, 11.457], [7.993, 4.482, 12.748], [9.091, 2.228, 13.064], [6.426, 0.844, 12.873], [3.637, 0.003, 13.995], [6.136, 3.033, 14.963], [3.81, 6.396, 14.919], [8.93, 1.948, 15.786], [6.526, 5.756, 16.402], [3.637, 3.873, 16.718], [5.607, 0.315, 16.645], [9.156, 4.62, 17.401], [2.889, 1.186, 17.745], [5.131, 4.795, 19.13], [7.124, 1.071, 19.126], [10.379, 2.984, 21.643], [4.139, -0.602, 21.705]]}, "structure_relaxed_in_r2scan": {"lattice_angstrom": [[8.341, 0.0, 0.0], [4.17, 7.223, 0.0], [3.504, -1.095, 37.071]], "species": ["S", "S", "Ba", "Ba", "S", "S", "S", "S", "Ba", "Ba", "S", "Cd", "Cd", "S", "S", "S", "Cd", "Cd", "Cd", "Cd", "Cd", "Cd", "S", "S", "S", "S", "Cd", "Cd", "Cd", "Cd", "S", "S", "S", "S", "Cd", "Cd", "Cd", "Cd", "S", "S", "S", "S", "Cd", "Cd", "Cd", "Cd", "S", "S", "S", "S", "Cd", "Cd", "Cd", "Cd", "S", "S", "S", "S", "Ba", "Cd", "Cd", "Cd", "S", "Cd", "S", "Ba", "Ba", "Ba", "S", "S", "S", "S", "Ba", "Ba", "Ba", "Ba", "Ba", "Ba"], "cartesian_positions_angstrom": [[9.88, 3.415, -15.952], [7.845, 7.019, -15.8], [9.928, 5.799, -13.363], [3.688, 2.208, -13.327], [4.714, 5.212, -13.473], [6.715, 1.553, -13.293], [9.579, 3.176, -11.738], [7.706, 6.927, -11.445], [6.724, 3.99, -11.072], [0.477, 0.304, -11.033], [3.961, 4.712, -9.884], [10.155, 3.488, -9.211], [8.228, 7.182, -8.916], [6.215, 1.163, -8.174], [1.863, 1.108, -8.117], [8.108, 4.7, -8.119], [3.876, 6.451, -7.764], [5.418, 3.769, -7.779], [6.256, 1.204, -5.5], [8.341, 4.816, -5.5], [2.085, 1.204, -5.5], [4.17, 4.816, -5.5], [0.0, 0.0, -4.666], [10.426, 3.612, -4.666], [8.341, 7.223, -4.666], [6.256, 3.612, -4.666], [0.0, 0.0, -2.112], [10.426, 3.612, -2.112], [8.341, 7.223, -2.112], [6.256, 3.612, -2.112], [6.256, 1.204, -1.277], [8.341, 4.816, -1.277], [2.085, 1.204, -1.277], [4.17, 4.816, -1.277], [6.256, 1.204, 1.277], [8.341, 4.816, 1.277], [2.085, 1.204, 1.277], [4.17, 4.816, 1.277], [0.0, 0.0, 2.112], [10.426, 3.612, 2.112], [8.341, 7.223, 2.112], [6.256, 3.612, 2.112], [0.0, 0.0, 4.666], [10.426, 3.612, 4.666], [8.341, 7.223, 4.666], [6.256, 3.612, 4.666], [6.256, 1.204, 5.5], [8.341, 4.816, 5.5], [2.085, 1.204, 5.5], [4.17, 4.816, 5.5], [4.202, 4.79, 8.023], [8.299, 4.787, 8.019], [2.043, 1.15, 8.035], [6.156, 1.286, 8.062], [2.114, 3.548, 8.905], [12.422, 7.229, 8.931], [6.253, 3.656, 8.996], [8.289, 7.216, 8.982], [10.198, 5.834, 10.899], [3.352, 2.673, 11.545], [5.201, 7.233, 11.395], [5.614, 4.456, 11.512], [7.999, 4.498, 12.773], [9.199, 2.278, 13.042], [6.433, 0.797, 12.859], [3.651, 0.021, 14.014], [6.16, 3.016, 14.965], [3.836, 6.407, 14.933], [9.016, 1.953, 15.695], [6.549, 5.747, 16.403], [3.694, 3.891, 16.774], [5.66, 0.329, 16.647], [9.195, 4.625, 17.326], [2.918, 1.182, 17.718], [5.157, 4.803, 19.221], [7.069, 1.024, 19.256], [10.356, 2.953, 21.749], [4.132, -0.606, 21.853]]}}, {"contact_face": "(100)", "contact_strains_percent": [0.8, -3.0], "area_angstrom2": 75.3, "formula": "Ba18Cd35S43", "electron_barrier_eV": -0.36, "hole_barrier_eV": 2.53, "interface_energy_J_per_m2": -4.79, "rough_electron_barrier_at_the_opposite_face_eV": -0.39, "depth_of_the_deepest_atom_whose_bonding_differs_from_the_bulks_angstrom": 4.6, "k_mesh": [4, 4, 1], "largest_force_eV_per_angstrom": 0.107, "relaxation_settled": true, "thickest_mixed_layer_angstrom": 7.5, "contact_atoms": 18, "contact_atoms_over_3.6_angstrom_from_the_semiconductors": 0, "structure_from_the_learned_potential": {"lattice_angstrom": [[6.256, 3.612, 0.0], [-8.341, 7.223, 0.0], [-4.564, 2.728, 38.848]], "species": ["S", "S", "Ba", "Ba", "Ba", "S", "S", "S", "S", "S", "Ba", "Ba", "Ba", "Cd", "Cd", "Cd", "S", "S", "S", "S", "S", "Cd", "Cd", "Cd", "Cd", "Cd", "Cd", "Cd", "S", "S", "S", "S", "S", "Cd", "Cd", "Cd", "Cd", "Cd", "S", "S", "S", "S", "S", "Cd", "Cd", "Cd", "Cd", "Cd", "S", "S", "S", "S", "S", "Cd", "Cd", "Cd", "Cd", "Cd", "S", "S", "S", "S", "S", "Cd", "Cd", "Cd", "Cd", "Cd", "S", "S", "S", "S", "S", "Ba", "Ba", "Ba", "Cd", "Cd", "Cd", "S", "Cd", "Cd", "Ba", "Ba", "S", "Ba", "S", "S", "S", "Ba", "Ba", "Ba", "S", "Ba", "Ba", "Ba"], "cartesian_positions_angstrom": [[-4.284, 8.528, -17.142], [-0.597, 2.505, -17.21], [0.645, 7.376, -14.112], [-3.881, 8.647, -14.088], [-0.684, 2.545, -14.129], [-2.132, 5.645, -14.087], [-7.342, 6.655, -14.045], [2.764, 4.52, -14.076], [0.543, 7.279, -11.197], [-4.268, 8.378, -11.141], [-2.304, 5.944, -10.922], [2.597, 4.416, -11.004], [-7.07, 6.613, -10.697], [-0.495, 2.65, -10.626], [-4.173, 7.992, -8.552], [0.299, 7.26, -8.562], [-0.091, 4.796, -8.141], [4.214, 4.48, -8.06], [1.77, 1.114, -8.036], [-4.104, 5.256, -8.027], [-1.832, 8.539, -8.088], [-2.534, 3.34, -8.865], [1.984, 3.538, -7.646], [-6.256, 8.427, -5.5], [-4.17, 4.816, -5.5], [-2.085, 8.427, -5.5], [4.17, 4.816, -5.5], [0.0, 4.816, -5.5], [-4.17, 7.223, -4.666], [-2.085, 3.612, -4.666], [0.0, 7.223, -4.666], [0.0, 0.0, -4.666], [2.085, 3.612, -4.666], [-4.17, 7.223, -2.112], [-2.085, 3.612, -2.112], [0.0, 7.223, -2.112], [0.0, 0.0, -2.112], [2.085, 3.612, -2.112], [-6.256, 8.427, -1.277], [-4.17, 4.816, -1.277], [-2.085, 8.427, -1.277], [4.17, 4.816, -1.277], [0.0, 4.816, -1.277], [-6.256, 8.427, 1.277], [-4.17, 4.816, 1.277], [-2.085, 8.427, 1.277], [4.17, 4.816, 1.277], [0.0, 4.816, 1.277], [-4.17, 7.223, 2.112], [-2.085, 3.612, 2.112], [0.0, 7.223, 2.112], [0.0, 0.0, 2.112], [2.085, 3.612, 2.112], [-4.17, 7.223, 4.666], [-2.085, 3.612, 4.666], [0.0, 7.223, 4.666], [0.0, 0.0, 4.666], [2.085, 3.612, 4.666], [-6.256, 8.427, 5.5], [-4.17, 4.816, 5.5], [-2.085, 8.427, 5.5], [4.17, 4.816, 5.5], [0.0, 4.816, 5.5], [4.176, 4.795, 7.978], [-0.06, 4.878, 7.99], [-6.244, 8.322, 7.997], [-4.159, 4.898, 8.016], [-2.05, 8.399, 8.024], [0.044, 7.237, 8.943], [-4.154, 7.272, 8.974], [2.078, 3.598, 9.008], [-2.064, 3.564, 9.024], [6.202, 3.614, 9.052], [0.151, 2.413, 11.024], [1.981, 6.263, 11.039], [-4.012, 9.313, 11.299], [-6.182, 6.656, 12.503], [-1.06, 7.617, 12.462], [-3.208, 5.738, 12.692], [2.178, 3.833, 12.925], [-0.368, 5.001, 13.52], [-5.228, 4.974, 14.601], [3.15, 5.621, 15.439], [1.688, 1.565, 15.36], [4.607, 2.832, 15.781], [-2.215, 7.386, 15.64], [-0.51, 3.707, 15.739], [2.69, 5.781, 18.603], [1.739, 1.184, 18.58], [4.458, 2.855, 18.705], [-5.059, 5.403, 18.547], [-0.11, 4.154, 18.652], [-2.177, 7.04, 18.653], [2.87, 6.159, 21.699], [1.383, 1.045, 21.667], [-1.87, 6.957, 21.701]]}, "structure_relaxed_in_r2scan": {"lattice_angstrom": [[6.256, 3.612, 0.0], [-8.341, 7.223, 0.0], [-4.579, 2.7, 38.879]], "species": ["S", "S", "Ba", "Ba", "Ba", "S", "S", "S", "S", "S", "Ba", "Ba", "Ba", "Cd", "Cd", "Cd", "S", "S", "S", "S", "S", "Cd", "Cd", "Cd", "Cd", "Cd", "Cd", "Cd", "S", "S", "S", "S", "S", "Cd", "Cd", "Cd", "Cd", "Cd", "S", "S", "S", "S", "S", "Cd", "Cd", "Cd", "Cd", "Cd", "S", "S", "S", "S", "S", "Cd", "Cd", "Cd", "Cd", "Cd", "S", "S", "S", "S", "S", "Cd", "Cd", "Cd", "Cd", "Cd", "S", "S", "S", "S", "S", "Ba", "Ba", "Ba", "Cd", "Cd", "Cd", "S", "Cd", "Cd", "Ba", "Ba", "S", "Ba", "S", "S", "S", "Ba", "Ba", "Ba", "S", "Ba", "Ba", "Ba"], "cartesian_positions_angstrom": [[-4.263, 8.526, -17.209], [-0.627, 2.446, -17.273], [0.716, 7.368, -14.198], [-3.852, 8.666, -14.166], [-0.662, 2.512, -14.213], [-2.192, 5.584, -14.137], [-7.36, 6.673, -14.072], [2.811, 4.493, -14.11], [0.48, 7.322, -11.231], [-4.283, 8.424, -11.158], [-2.338, 5.96, -11.065], [2.7, 4.248, -11.071], [-7.076, 6.626, -10.779], [-0.481, 2.694, -10.72], [-4.157, 7.923, -8.586], [0.264, 7.264, -8.656], [-0.134, 4.815, -8.1], [4.163, 4.543, -8.04], [1.798, 1.098, -8.026], [-4.09, 5.194, -8.025], [-1.844, 8.562, -8.062], [-2.53, 3.343, -8.995], [1.951, 3.54, -7.722], [-6.256, 8.427, -5.5], [-4.17, 4.816, -5.5], [-2.085, 8.427, -5.5], [4.17, 4.816, -5.5], [0.0, 4.816, -5.5], [-4.17, 7.223, -4.666], [-2.085, 3.612, -4.666], [0.0, 7.223, -4.666], [0.0, 0.0, -4.666], [2.085, 3.612, -4.666], [-4.17, 7.223, -2.112], [-2.085, 3.612, -2.112], [0.0, 7.223, -2.112], [0.0, 0.0, -2.112], [2.085, 3.612, -2.112], [-6.256, 8.427, -1.277], [-4.17, 4.816, -1.277], [-2.085, 8.427, -1.277], [4.17, 4.816, -1.277], [0.0, 4.816, -1.277], [-6.256, 8.427, 1.277], [-4.17, 4.816, 1.277], [-2.085, 8.427, 1.277], [4.17, 4.816, 1.277], [0.0, 4.816, 1.277], [-4.17, 7.223, 2.112], [-2.085, 3.612, 2.112], [0.0, 7.223, 2.112], [0.0, 0.0, 2.112], [2.085, 3.612, 2.112], [-4.17, 7.223, 4.666], [-2.085, 3.612, 4.666], [0.0, 7.223, 4.666], [0.0, 0.0, 4.666], [2.085, 3.612, 4.666], [-6.256, 8.427, 5.5], [-4.17, 4.816, 5.5], [-2.085, 8.427, 5.5], [4.17, 4.816, 5.5], [0.0, 4.816, 5.5], [4.16, 4.823, 8.012], [-0.053, 4.889, 8.019], [-6.27, 8.358, 8.053], [-4.189, 4.926, 8.049], [-2.116, 8.444, 8.064], [-0.01, 7.269, 8.936], [-4.177, 7.287, 9.017], [2.043, 3.623, 8.979], [-2.09, 3.608, 9.0], [6.169, 3.647, 9.056], [0.158, 2.466, 11.153], [1.964, 6.322, 11.057], [-3.981, 9.334, 11.497], [-6.249, 6.663, 12.348], [-1.101, 7.617, 12.345], [-3.26, 5.788, 12.622], [2.219, 3.894, 12.896], [-0.035, 5.306, 13.747], [-5.178, 4.598, 14.27], [3.233, 5.578, 15.444], [1.707, 1.442, 15.314], [4.598, 2.742, 15.677], [-2.217, 7.324, 15.529], [-0.438, 3.612, 15.668], [2.679, 5.763, 18.586], [1.757, 1.062, 18.538], [4.478, 2.794, 18.664], [-5.002, 5.351, 18.498], [-0.109, 4.191, 18.577], [-2.173, 6.968, 18.595], [2.925, 6.11, 21.665], [1.431, 1.017, 21.617], [-1.813, 6.974, 21.649]]}}, {"contact_face": "(110)", "contact_strains_percent": [0.8, -1.2], "area_angstrom2": 90.4, "formula": "Ba24Cd42S52", "electron_barrier_eV": -0.18, "hole_barrier_eV": 2.35, "interface_energy_J_per_m2": -4.86, "rough_electron_barrier_at_the_opposite_face_eV": 0.31, "depth_of_the_deepest_atom_whose_bonding_differs_from_the_bulks_angstrom": 6.8, "k_mesh": [4, 4, 1], "largest_force_eV_per_angstrom": 0.581, "relaxation_settled": false, "thickest_mixed_layer_angstrom": 9.0, "contact_atoms": 24, "contact_atoms_over_3.6_angstrom_from_the_semiconductors": 0, "structure_from_the_learned_potential": {"lattice_angstrom": [[-4.17, 7.223, 0.0], [-8.341, -7.223, 0.0], [-3.102, -1.701, 40.168]], "species": ["S", "S", "S", "S", "S", "S", "S", "Ba", "Ba", "Ba", "Ba", "S", "S", "Cd", "Cd", "S", "S", "S", "S", "S", "Cd", "Cd", "Cd", "Cd", "Cd", "Cd", "Cd", "Cd", "Cd", "Cd", "S", "S", "S", "S", "S", "S", "Cd", "Cd", "Cd", "Cd", "Cd", "Cd", "S", "S", "S", "S", "S", "S", "Cd", "Cd", "Cd", "Cd", "Cd", "Cd", "S", "S", "S", "S", "S", "S", "Cd", "Cd", "Cd", "Cd", "Cd", "Cd", "S", "S", "S", "S", "S", "S", "Cd", "Cd", "Cd", "Cd", "Cd", "Cd", "S", "S", "S", "S", "S", "S", "Ba", "Cd", "Cd", "Cd", "Cd", "Cd", "Cd", "S", "Ba", "Ba", "Ba", "Ba", "S", "S", "S", "S", "S", "Ba", "Ba", "Ba", "Ba", "Ba", "S", "S", "Ba", "Ba", "Ba", "Ba", "Ba", "Ba", "Ba", "Ba", "Ba", "Ba"], "cartesian_positions_angstrom": [[-6.387, -1.573, -16.457], [-2.101, 2.49, -16.474], [-10.727, -1.244, -15.064], [-6.101, -4.851, -13.378], [-5.788, 5.68, -12.745], [-5.359, 0.853, -13.491], [-1.549, 2.68, -12.421], [-2.644, 6.045, -11.558], [-7.266, 2.119, -11.166], [-7.391, -3.84, -10.679], [-3.188, 0.307, -10.769], [-8.079, -0.812, -11.613], [-4.608, -2.444, -10.606], [-4.347, 3.436, -10.209], [-8.368, -0.329, -8.868], [-4.75, 4.981, -7.973], [-2.18, 1.494, -8.071], [-7.592, -2.474, -7.88], [-6.358, 1.282, -8.224], [-10.379, 1.148, -8.404], [-6.891, 3.706, -7.653], [-8.442, -7.018, -7.958], [-5.11, -2.343, -8.143], [-10.229, -3.121, -8.828], [-10.426, 1.204, -5.5], [-4.17, -2.408, -5.5], [-8.341, -2.408, -5.5], [-6.256, 1.204, -5.5], [-4.17, 4.816, -5.5], [-2.085, 1.204, -5.5], [-8.341, 0.0, -4.666], [-6.256, 3.612, -4.666], [-6.256, -3.612, -4.666], [-4.17, 0.0, -4.666], [-2.085, 3.612, -4.666], [0.0, 0.0, -4.666], [-8.341, 0.0, -2.112], [-6.256, 3.612, -2.112], [-6.256, -3.612, -2.112], [-4.17, 0.0, -2.112], [-2.085, 3.612, -2.112], [0.0, 0.0, -2.112], [-10.426, 1.204, -1.277], [-4.17, -2.408, -1.277], [-8.341, -2.408, -1.277], [-6.256, 1.204, -1.277], [-4.17, 4.816, -1.277], [-2.085, 1.204, -1.277], [-10.426, 1.204, 1.277], [-4.17, -2.408, 1.277], [-8.341, -2.408, 1.277], [-6.256, 1.204, 1.277], [-4.17, 4.816, 1.277], [-2.085, 1.204, 1.277], [-8.341, 0.0, 2.112], [-6.256, 3.612, 2.112], [-6.256, -3.612, 2.112], [-4.17, 0.0, 2.112], [-2.085, 3.612, 2.112], [0.0, 0.0, 2.112], [-8.341, 0.0, 4.666], [-6.256, 3.612, 4.666], [-6.256, -3.612, 4.666], [-4.17, 0.0, 4.666], [-2.085, 3.612, 4.666], [0.0, 0.0, 4.666], [-10.426, 1.204, 5.5], [-4.17, -2.408, 5.5], [-8.341, -2.408, 5.5], [-6.256, 1.204, 5.5], [-4.17, 4.816, 5.5], [-2.085, 1.204, 5.5], [-4.262, 4.8, 8.013], [-8.265, -2.436, 7.995], [-10.404, 1.279, 8.015], [-2.135, 1.226, 8.021], [-4.162, -2.416, 8.022], [-6.303, 1.192, 8.049], [-6.263, 3.574, 8.995], [-10.419, -3.578, 8.904], [-0.021, 0.018, 8.944], [-4.189, -0.002, 8.889], [-6.209, -3.596, 9.016], [-8.375, -0.036, 8.959], [-10.454, -1.124, 10.936], [-1.517, -0.442, 11.446], [-3.962, -3.142, 11.455], [-6.798, -1.718, 11.14], [-0.96, 2.658, 11.243], [-4.376, 0.376, 11.504], [-5.207, 3.446, 11.614], [-9.799, 0.541, 13.291], [-6.891, 0.591, 14.034], [-6.764, -3.942, 13.872], [-2.481, -2.022, 14.415], [-2.927, 2.287, 14.194], [-7.754, -1.758, 15.961], [-4.027, -4.326, 15.985], [-4.142, 0.143, 16.172], [-3.97, 4.614, 16.283], [-8.709, -5.644, 15.74], [-5.67, 2.513, 17.85], [-6.094, -7.19, 16.094], [-1.465, -0.364, 17.819], [-5.438, -2.232, 17.9], [-9.538, -3.513, 17.692], [-2.758, -2.42, 19.687], [-8.036, -2.5, 20.155], [-2.531, -3.952, 22.364], [-7.64, -5.025, 21.8], [-3.385, 0.148, 21.313], [-7.488, -1.07, 22.896], [-2.67, 4.898, 21.226], [-7.739, -3.76, 26.526], [-11.482, -4.879, 25.409], [-7.164, 1.736, 26.188], [-7.141, -8.315, 25.477], [-3.666, -1.116, 25.678]]}, "structure_relaxed_in_r2scan": {"lattice_angstrom": [[-4.17, 7.223, 0.0], [-8.341, -7.223, 0.0], [-3.316, -1.552, 40.381]], "species": ["S", "S", "S", "S", "S", "S", "S", "Ba", "Ba", "Ba", "Ba", "S", "S", "Cd", "Cd", "S", "S", "S", "S", "S", "Cd", "Cd", "Cd", "Cd", "Cd", "Cd", "Cd", "Cd", "Cd", "Cd", "S", "S", "S", "S", "S", "S", "Cd", "Cd", "Cd", "Cd", "Cd", "Cd", "S", "S", "S", "S", "S", "S", "Cd", "Cd", "Cd", "Cd", "Cd", "Cd", "S", "S", "S", "S", "S", "S", "Cd", "Cd", "Cd", "Cd", "Cd", "Cd", "S", "S", "S", "S", "S", "S", "Cd", "Cd", "Cd", "Cd", "Cd", "Cd", "S", "S", "S", "S", "S", "S", "Ba", "Cd", "Cd", "Cd", "Cd", "Cd", "Cd", "S", "Ba", "Ba", "Ba", "Ba", "S", "S", "S", "S", "S", "Ba", "Ba", "Ba", "Ba", "Ba", "S", "S", "Ba", "Ba", "Ba", "Ba", "Ba", "Ba", "Ba", "Ba", "Ba", "Ba"], "cartesian_positions_angstrom": [[-6.604, -1.848, -16.978], [-1.83, 2.045, -16.721], [-10.744, -1.648, -15.153], [-5.514, -4.71, -13.579], [-5.862, 4.823, -12.794], [-5.249, 1.024, -14.535], [-0.826, 1.48, -12.615], [-2.385, 6.846, -12.256], [-7.307, 2.078, -11.471], [-7.524, -3.653, -10.757], [-1.877, -0.605, -10.246], [-7.772, -1.194, -12.65], [-4.394, -2.425, -10.285], [-4.246, 1.914, -9.576], [-8.824, 0.148, -8.157], [-4.685, 4.77, -8.074], [-1.789, 1.63, -8.096], [-7.969, -2.236, -8.012], [-6.53, 1.384, -8.074], [-9.942, 1.279, -10.05], [-7.041, 3.874, -7.88], [-7.598, -6.259, -7.767], [-5.456, -2.216, -7.972], [-10.849, -3.005, -9.636], [-10.426, 1.204, -5.5], [-4.17, -2.408, -5.5], [-8.341, -2.408, -5.5], [-6.256, 1.204, -5.5], [-4.17, 4.816, -5.5], [-2.085, 1.204, -5.5], [-8.341, 0.0, -4.666], [-6.256, 3.612, -4.666], [-6.256, -3.612, -4.666], [-4.17, 0.0, -4.666], [-2.085, 3.612, -4.666], [0.0, 0.0, -4.666], [-8.341, 0.0, -2.112], [-6.256, 3.612, -2.112], [-6.256, -3.612, -2.112], [-4.17, 0.0, -2.112], [-2.085, 3.612, -2.112], [0.0, 0.0, -2.112], [-10.426, 1.204, -1.277], [-4.17, -2.408, -1.277], [-8.341, -2.408, -1.277], [-6.256, 1.204, -1.277], [-4.17, 4.816, -1.277], [-2.085, 1.204, -1.277], [-10.426, 1.204, 1.277], [-4.17, -2.408, 1.277], [-8.341, -2.408, 1.277], [-6.256, 1.204, 1.277], [-4.17, 4.816, 1.277], [-2.085, 1.204, 1.277], [-8.341, 0.0, 2.112], [-6.256, 3.612, 2.112], [-6.256, -3.612, 2.112], [-4.17, 0.0, 2.112], [-2.085, 3.612, 2.112], [0.0, 0.0, 2.112], [-8.341, 0.0, 4.666], [-6.256, 3.612, 4.666], [-6.256, -3.612, 4.666], [-4.17, 0.0, 4.666], [-2.085, 3.612, 4.666], [0.0, 0.0, 4.666], [-10.426, 1.204, 5.5], [-4.17, -2.408, 5.5], [-8.341, -2.408, 5.5], [-6.256, 1.204, 5.5], [-4.17, 4.816, 5.5], [-2.085, 1.204, 5.5], [-4.245, 4.803, 8.032], [-8.306, -2.398, 8.009], [-10.407, 1.26, 8.041], [-2.126, 1.239, 8.042], [-4.156, -2.418, 8.05], [-6.306, 1.216, 8.08], [-6.255, 3.601, 9.014], [-10.415, -3.574, 8.927], [-0.024, 0.014, 8.939], [-4.186, 0.011, 8.891], [-6.24, -3.579, 8.966], [-8.373, -0.024, 8.989], [-10.496, -1.125, 11.026], [-1.533, -0.242, 11.518], [-3.903, -2.656, 11.608], [-6.856, -1.922, 11.161], [-0.763, 2.74, 11.278], [-4.421, 0.455, 11.518], [-5.335, 3.475, 11.673], [-9.798, 0.457, 13.394], [-6.895, 0.549, 14.019], [-6.642, -4.005, 13.943], [-2.315, -1.891, 14.535], [-2.924, 2.348, 14.173], [-7.679, -1.804, 15.98], [-3.967, -4.271, 16.009], [-4.168, 0.208, 16.193], [-3.86, 4.611, 16.511], [-8.733, -5.804, 15.632], [-5.676, 2.464, 17.869], [-6.021, -7.192, 16.245], [-1.522, -0.359, 17.859], [-5.408, -2.208, 17.992], [-9.38, -3.649, 17.636], [-2.663, -2.479, 19.792], [-8.032, -2.325, 20.072], [-2.156, -4.113, 22.406], [-7.681, -4.816, 21.797], [-3.138, 0.07, 21.476], [-7.859, -0.857, 22.951], [-2.738, 4.964, 20.864], [-8.101, -3.277, 27.092], [-11.426, -5.17, 25.549], [-6.787, 1.456, 27.104], [-7.378, -8.34, 25.12], [-4.385, -2.018, 25.424]]}}], "notes_on_the_results": {"notes": ["in cells 1, 2 and 3 the two interfaces together are rich in the semiconductor's anions, as the search could choose among a face's endings and add atoms; a real contact with fewer to draw on could have another barrier", "in cells 1, 2 and 3 none of the contact's atoms is clear of the semiconductor's, so the Fermi level is the reacted layer's, which needn't be a metal", "the relaxation of cell 3 stopped before it had settled, so those values aren't a fully relaxed interface's", "at electron barriers under 0.18 eV the Fermi level is inside r²SCAN's own conduction band, whose electrons may hold the barrier up", "in all of its cells the two crystals have mixed, so the interface isn't abrupt: the barrier there is that of the mixed layer found, and not of the contact's own crystal and face, and the interface energy includes the heat of that reaction, as far as this thin cell and short search let it go", "the search could add or remove atoms at the chemical potentials given, as if from a reservoir, and the interface energy includes what that gained; had the two crystals been their only source, with pure elements left over, the same cells would give −4.07 J/m², or less if those elements reacted in turn", "in cell 3 the thin contact has sheared, changed its structure or lost its order, as most atoms in its middle have left its crystal's sites, and the interface energy includes what that gained", "the calculated gap is 0.2 to 0.4 eV narrower than the measured one"]}, "run_times": ["structure search with the learned potential PET-MAD, 3 runs (78 to 118 atoms): 301 to 354 s each on 16 vCPUs (AMD EPYC, Intel Xeon).", "r²SCAN relaxation in our DFT code, 3 runs (78 to 118 atoms): 85 to 822 s each on 16 vCPUs (AMD EPYC).", "r²SCAN single point in our DFT code (78 atoms): 381 s on 16 vCPUs (Intel Xeon).", "r²SCAN single point in our DFT code, 2 runs (96 to 118 atoms): 225 to 301 s each on 16 vCPUs (Intel Xeon)."]}